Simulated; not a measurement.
{"material": "amorphous Si₂Sm₂O₇ on GaN", "family": "amorphous insulators on GaN and silicon carbide", "design": {"channel": "GaN", "host": "Si", "guest": "Sm", "share": 0.5, "nitrogen": 0}, "what": "one cell of amorphous Si₂Sm₂O₇", "formula": "Sm20O70Si20", "method": "Quenched from the melt with the learned potential PET-MAD, which also gave the vibrations, and relaxed with its cell in r²SCAN (our DFT code). The gap with vibrations is from one snapshot, so its difference from the gap at rest is noisy. A gap is at Γ. It passes over one filled level for every 20 anions, and up to as many empty ones that are spread over fewer than ten atoms. The optical permittivity is from r²SCAN in VASP.", "check_against_measurements": {"summary": "Barriers for holes were compared with 18 photoemission values from three groups, mostly of simple oxides on GaN. A change of insulator within one group's values was 0.63 eV off, against 1.03 eV for predicting no change, but among the metal oxides alone it was hardly better than predicting no change. Barriers for electrons failed the same check (1.6 eV off, no better than no change), and oxynitrides, the interface's own dipole and the other properties are unchecked.", "properties": {"barrier for holes": {"bar": "missed, with an error in a change of 0.63 eV, where 0.5 was allowed and predicting no change gives 1.03", "least_change_taken_as_resolved": "0.65 eV"}}, "failed": {"barrier for electrons": "an error in a change of 1.63 eV, against a bar of 0.50 and 1.60 for predicting no change"}}, "known_limit": "Against 12 measured cases on GaN and SiC, ten of this method's conduction edges were within about 0.8 eV, as often high as low. MgO's was about 3 eV too low, and that of an oxide of Al and Ti 1.5 eV too high. So a change in the barrier for electrons between insulators was no better than predicting none. Where our DFT code holds a lanthanide's 4f shell in the core, it uses pslibrary's PAW files with an added f projector. That projector was set by agreement with VASP, so a repeat in VASP isn't wholly independent.", "caveats": ["The learned potential treated Sm as Y. DFT has Sm with its 4f shell in the core, so the edges leave out any 4f levels.", "By our own rule, a cell is partly crystallised if its cations' strongest Bragg peak is over half a perfect crystal's. Glassy ones have 0.15 to 0.4 of it, and some lie between.", "The hybrid's gaps of these glasses can miss those of real films by about 2 eV either way. Silica's is 9.9 eV against a measured 8.9 (Afanas'ev and Stesmans, 2000), and MgO's barriers on GaN are 2.3 eV for holes and 0.1 for electrons, against a measured 1.2 and 2.8 (Supardan and colleagues, 2019)."], "quench_ps": 13.8, "partly_crystallised": false, "density_g_cm3": 4.622, "optical_permittivity_zz": 2.902, "gap_ev": {"r2scan": 4.675, "hse06": 5.706, "dielectric_dependent_pbe0": 7.328, "dielectric_dependent_pbe0_with_vibrations": 7.107}, "cations": {"Si": {"anions_around": 4.0, "median_bond_angstrom": 1.624}, "Sm": {"anions_around": 6.55, "median_bond_angstrom": 2.385}}, "largest_force_left_ev_angstrom": 0.043, "structure_from_learned_potential": {"lattice_angstrom": [[11.722, 0.0, 0.0], [0.0, 11.722, 0.0], [0.0, 0.0, 11.722]], "sites_fractional": [["Si", 0.4978, 0.0022, 0.6592], ["O", 0.4033, 0.3673, 0.0243], ["O", 0.6405, 0.6186, 0.4017], ["Sm", 0.7685, 0.3747, 0.1585], ["O", 0.8146, 0.0008, 0.2824], ["Sm", 0.1456, 0.6387, 0.5279], ["O", 0.796, 0.9612, 0.6837], ["O", 0.2303, 0.6773, 0.3098], ["Sm", 0.8494, 0.8928, 0.1295], ["O", 0.8501, 0.0635, 0.0477], ["O", 0.9161, 0.1173, 0.432], ["O", 0.0244, 0.8729, 0.0504], ["O", 0.0786, 0.2856, 0.2804], ["Sm", 0.5019, 0.1703, 0.9685], ["O", 0.9828, 0.0109, 0.819], ["Si", 0.6785, 0.5168, 0.8189], ["O", 0.1809, 0.0757, 0.7503], ["Sm", 0.4131, 0.4495, 0.8494], ["O", 0.9541, 0.4186, 0.8439], ["O", 0.4559, 0.7361, 0.9903], ["Sm", 0.273, 0.9984, 0.0949], ["O", 0.7056, 0.405, 0.7395], ["O", 0.2436, 0.4933, 0.5233], ["Sm", 0.8973, 0.5696, 0.9475], ["O", 0.4345, 0.9958, 0.0066], ["Si", 0.1791, 0.3604, 0.2255], ["O", 0.4155, 0.8233, 0.3352], ["Si", 0.1091, 0.9722, 0.318], ["O", 0.1412, 0.4937, 0.2211], ["Sm", 0.1932, 0.9464, 0.5962], ["O", 0.5476, 0.8773, 0.6904], ["O", 0.8237, 0.729, 0.3465], ["Sm", 0.665, 0.2154, 0.7331], ["Si", 0.924, 0.2848, 0.8548], ["Sm", 0.0128, 0.1813, 0.109], ["O", 0.2362, 0.7929, 0.9992], ["Si", 0.0969, 0.7679, 0.0138], ["Si", 0.0936, 0.0866, 0.8566], ["O", 0.0557, 0.6964, 0.8961], ["O", 0.423, 0.3435, 0.5072], ["O", 0.8587, 0.2179, 0.2277], ["O", 0.1764, 0.3148, 0.0884], ["Si", 0.7654, 0.6602, 0.4523], ["O", 0.8612, 0.2495, 0.7385], ["O", 0.6618, 0.2158, 0.083], ["Sm", 0.8604, 0.9146, 0.4533], ["Si", 0.3026, 0.3776, 0.5659], ["O", 0.1484, 0.7786, 0.6899], ["O", 0.7588, 0.7564, 0.5476], ["O", 0.8528, 0.7045, 0.0694], ["Si", 0.6051, 0.0744, 0.4404], ["Si", 0.7584, 0.1553, 0.003], ["O", 0.2995, 0.3466, 0.2823], ["Si", 0.3015, 0.2755, 0.0345], ["O", 0.9289, 0.8041, 0.753], ["O", 0.0179, 0.6039, 0.6838], ["Si", 0.9279, 0.9426, 0.7131], ["O", 0.5134, 0.2817, 0.8132], ["O", 0.9173, 0.4659, 0.0925], ["O", 0.008, 0.8829, 0.3396], ["O", 0.6682, 0.8061, 0.9031], ["Sm", 0.5064, 0.8824, 0.8863], ["Sm", 0.4599, 0.2904, 0.3392], ["O", 0.0962, 0.0583, 0.2107], ["O", 0.9993, 0.9494, 0.5957], ["O", 0.5858, 0.091, 0.5856], ["O", 0.3486, 0.1718, 0.1146], ["O", 0.7831, 0.6026, 0.7726], ["Sm", 0.5904, 0.8078, 0.3122], ["Si", 0.9281, 0.476, 0.4302], ["O", 0.3704, 0.0149, 0.609], ["O", 0.8257, 0.5448, 0.5068], ["O", 0.7278, 0.5604, 0.1942], ["O", 0.8683, 0.4402, 0.315], ["O", 0.8474, 0.2652, 0.9734], ["Sm", 0.9211, 0.6043, 0.2191], ["O", 0.9708, 0.3797, 0.5186], ["Si", 0.8235, 0.131, 0.329], ["Si", 0.0432, 0.7199, 0.7548], ["O", 0.6699, 0.8392, 0.1539], ["Si", 0.285, 0.8016, 0.3495], ["O", 0.4855, 0.0643, 0.7845], ["Si", 0.2013, 0.6126, 0.1916], ["O", 0.0937, 0.6729, 0.121], ["O", 0.5529, 0.5653, 0.8058], ["O", 0.2232, 0.8995, 0.2677], ["O", 0.5336, 0.6425, 0.2148], ["Sm", 0.6451, 0.6858, 0.0533], ["O", 0.0397, 0.2145, 0.8837], ["O", 0.5917, 0.4166, 0.283], ["Sm", 0.0723, 0.2195, 0.4538], ["O", 0.1407, 0.0605, 0.9825], ["O", 0.3053, 0.598, 0.8872], ["O", 0.0161, 0.5796, 0.4045], ["O", 0.7116, 0.509, 0.9558], ["Sm", 0.7225, 0.79, 0.7281], ["O", 0.4929, 0.1116, 0.3749], ["O", 0.6852, 0.1192, 0.8919], ["Si", 0.3309, 0.6804, 0.9904], ["O", 0.2212, 0.2608, 0.5608], ["O", 0.3231, 0.3824, 0.7046], ["Si", 0.6151, 0.5516, 0.2757], ["O", 0.1505, 0.041, 0.4322], ["O", 0.6527, 0.9453, 0.4314], ["O", 0.7041, 0.1662, 0.3976], ["Sm", 0.881, 0.4542, 0.6754], ["O", 0.235, 0.8041, 0.478], ["O", 0.3097, 0.6119, 0.1107], ["Sm", 0.3332, 0.1914, 0.7266], ["O", 0.297, 0.2253, 0.9049]]}, "structure_after_r2scan": {"lattice_angstrom": [[11.883, -0.4, -0.048], [-0.4, 11.829, 0.066], [-0.048, 0.066, 11.998]], "sites_fractional": [["Si", 0.4977, 0.9968, 0.6561], ["O", 0.408, 0.3686, 0.046], ["O", 0.6375, 0.6071, 0.3914], ["Sm", 0.7657, 0.3723, 0.1639], ["O", 0.8065, 0.9989, 0.2891], ["Sm", 0.1541, 0.6314, 0.534], ["O", 0.7955, 0.9432, 0.6737], ["O", 0.2065, 0.7024, 0.2796], ["Sm", 0.8728, 0.8915, 0.1446], ["O", 0.8485, 0.0562, 0.0567], ["O", 0.9063, 0.1191, 0.4373], ["O", 0.0631, 0.8714, 0.0502], ["O", 0.0784, 0.2948, 0.2869], ["Sm", 0.5009, 0.1901, 0.0091], ["O", 0.9722, 0.0028, 0.8169], ["Si", 0.6867, 0.5048, 0.8435], ["O", 0.1836, 0.058, 0.7655], ["Sm", 0.4098, 0.4501, 0.8666], ["O", 0.9562, 0.4109, 0.84], ["O", 0.4697, 0.7583, 0.9893], ["Sm", 0.2423, 0.9974, 0.0764], ["O", 0.6884, 0.4059, 0.7506], ["O", 0.2429, 0.478, 0.5304], ["Sm", 0.919, 0.5587, 0.9558], ["O", 0.4198, 0.0157, 0.9983], ["Si", 0.1831, 0.3694, 0.2342], ["O", 0.4037, 0.8235, 0.3073], ["Si", 0.1014, 0.9817, 0.3112], ["O", 0.1555, 0.5018, 0.2261], ["Sm", 0.1919, 0.9503, 0.5847], ["O", 0.5457, 0.8796, 0.7023], ["O", 0.8282, 0.7243, 0.3519], ["Sm", 0.6484, 0.2101, 0.7436], ["Si", 0.9263, 0.276, 0.8346], ["Sm", 0.0059, 0.2, 0.1158], ["O", 0.2501, 0.7952, 0.9873], ["Si", 0.113, 0.764, 0.9992], ["Si", 0.082, 0.0889, 0.847], ["O", 0.0617, 0.7072, 0.8824], ["O", 0.4234, 0.3436, 0.5133], ["O", 0.8571, 0.2174, 0.2363], ["O", 0.1781, 0.3301, 0.099], ["Si", 0.7584, 0.6536, 0.448], ["O", 0.8422, 0.2538, 0.7304], ["O", 0.6817, 0.2083, 0.0799], ["Sm", 0.8507, 0.9125, 0.4581], ["Si", 0.3073, 0.3704, 0.575], ["O", 0.1465, 0.7804, 0.6779], ["O", 0.7402, 0.744, 0.542], ["O", 0.8689, 0.7028, 0.0707], ["Si", 0.5993, 0.0672, 0.439], ["Si", 0.7646, 0.1401, 0.0002], ["O", 0.2986, 0.3495, 0.2923], ["Si", 0.2934, 0.285, 0.0432], ["O", 0.9295, 0.7972, 0.7399], ["O", 0.0158, 0.6016, 0.6846], ["Si", 0.9251, 0.9354, 0.7079], ["O", 0.5087, 0.2775, 0.844], ["O", 0.929, 0.4547, 0.1048], ["O", 0.9982, 0.8875, 0.3256], ["O", 0.6889, 0.8141, 0.9035], ["Sm", 0.5422, 0.9207, 0.8992], ["Sm", 0.4564, 0.2855, 0.3484], ["O", 0.0801, 0.0607, 0.2032], ["O", 0.9977, 0.9575, 0.5961], ["O", 0.5871, 0.0835, 0.5796], ["O", 0.3255, 0.1744, 0.1149], ["O", 0.7891, 0.5956, 0.7951], ["Sm", 0.5833, 0.804, 0.2995], ["Si", 0.9214, 0.4782, 0.436], ["O", 0.3728, 0.0018, 0.6076], ["O", 0.8193, 0.5438, 0.5042], ["O", 0.7349, 0.5619, 0.1946], ["O", 0.8653, 0.4422, 0.3213], ["O", 0.8637, 0.2386, 0.954], ["Sm", 0.9311, 0.6079, 0.2262], ["O", 0.9597, 0.3836, 0.5228], ["Si", 0.8179, 0.1283, 0.3332], ["Si", 0.0412, 0.7222, 0.7449], ["O", 0.6841, 0.835, 0.15], ["Si", 0.2742, 0.8153, 0.3332], ["O", 0.4936, 0.0735, 0.7688], ["Si", 0.2053, 0.6196, 0.1745], ["O", 0.101, 0.6538, 0.0882], ["O", 0.5717, 0.5674, 0.8535], ["O", 0.2179, 0.9222, 0.2676], ["O", 0.5394, 0.6312, 0.203], ["Sm", 0.6569, 0.6829, 0.042], ["O", 0.042, 0.2155, 0.8181], ["O", 0.5918, 0.4107, 0.2729], ["Sm", 0.0666, 0.2279, 0.4633], ["O", 0.1111, 0.092, 0.9784], ["O", 0.319, 0.6074, 0.8901], ["O", 0.0173, 0.5796, 0.4133], ["O", 0.7304, 0.4783, 0.9703], ["Sm", 0.7107, 0.7725, 0.729], ["O", 0.4874, 0.1027, 0.3779], ["O", 0.6773, 0.096, 0.9025], ["Si", 0.3469, 0.6949, 0.9869], ["O", 0.2247, 0.2504, 0.5769], ["O", 0.3403, 0.3819, 0.7073], ["Si", 0.6186, 0.5465, 0.2659], ["O", 0.1385, 0.0502, 0.4235], ["O", 0.6404, 0.9401, 0.4302], ["O", 0.6987, 0.1607, 0.392], ["Sm", 0.8677, 0.4553, 0.6779], ["O", 0.233, 0.8062, 0.4619], ["O", 0.3192, 0.627, 0.1064], ["Sm", 0.3343, 0.1886, 0.7466], ["O", 0.2803, 0.2605, 0.9111]]}, "run_times": ["r²SCAN and HSE06 on the channel's crystal in our DFT code (4 atoms): 11 s on 16 vCPUs (Intel Xeon).", "melt, quench and vibrations of the glass with PET-MAD, 6 runs (110 atoms): 1,749 to 2,078 s each on 4 vCPUs (AMD EPYC).", "r²SCAN relaxation of the glass in our DFT code, 6 runs (110 atoms): 252 to 716 s each on 16 vCPUs (Intel Xeon).", "levels of the glass in our DFT code, once with HSE06 and twice with dielectric-dependent PBE0, 6 runs (110 atoms): 326 to 575 s each on 16 vCPUs (Intel Xeon).", "melt and quench of the insulator on the channel with PET-MAD, 10 runs (287 atoms): 1,503 to 2,145 s each on 16 vCPUs (AMD EPYC).", "r²SCAN relaxation of the stack in our DFT code, 10 runs (377 atoms): 416 to 1,631 s each on 16 vCPUs (Intel Xeon)."]}